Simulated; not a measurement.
{"formula": "ScMg2Pt", "space_group": "Cmcm", "property": "Bader charges", "method": {"name": "r²SCAN, with Bader's analysis of an all-electron density by linearised augmented plane waves (LAPW), on the structure that was relaxed by PAW", "program": "The DFT code, after a first analysis in the DFT code", "known_error": "LAPW is used since a first analysis by PAW showed a very flat density between the atoms. There a small change of the density can create, remove or multiply the electrons outside the atoms, and the DFT code warns that even a small error or strain can change an atom's charge by over 1 e. We give no figure for LAPW's own error, and these values are for one functional, one volume and one k-mesh, and for its default basis. A larger basis can still change or remove a faint maximum."}, "notes": ["A Bader charge is not an oxidation state: in a salt it's usually smaller, and in an alloy it also counts how the atoms share the space.", "Our own script averages the atoms' charges, and gives any maximum of the density on a bond between two like atoms of a non-metal or metalloid to those atoms.", "Electrons between the atoms, as in an electride, count as an atom's unless the density has a maximum there.", "The values leave out spin–orbit coupling."], "structure": {"cell": {"a": 4.077, "b": 9.488, "c": 8.261}, "sites": [["Sc", "4c", 0, 0.0569, 0.25], ["Mg", "8f", 0, 0.3508, 0.0585], ["Pt", "4c", 0, 0.7519, 0.25]], "relaxed_in": "r²SCAN", "starting_structure": "a calculated one from the Alexandria database"}, "values": {"mean_charges_e": {"Sc": 1.48, "Mg": 1.29, "Pt": -3.9}, "mean_basin_volumes_Å3": {"Sc": 13.8, "Mg": 9.0, "Pt": 46.5}, "electrons_outside_the_atoms_per_formula_unit": 0.15}, "ground_state": {"method": "r²SCAN", "program": "dft", "energy_above_hull_meV_per_atom": 19, "magnetic_order": "none"}, "notes_on_the_results": {"notes": ["The density has maxima away from the nuclei, whose 0.15 electrons per formula unit belong to no atom.", "Those maxima are faint: on the way to a nearby nucleus the density falls by at most 0.13%. The charges of a formula unit's atoms add up to the electrons outside the atoms, and so depend on them too.", "No other run in this record confirms LAPW's figures.", "The basins leave out 2% of the cell, where the density is under 0.001 electrons per bohr³ or belongs to no atom."]}, "run_times": {"this_property": ["r²SCAN single point with Bader charges (8 atoms, 576 k-points): 26 s on 4 vCPUs (AMD EPYC).", "r²SCAN all-electron LAPW single point with Bader charges (8 atoms, 576 k-points): 2.3 min on 4 vCPUs (Intel Xeon).", "Together these used 11 vCPU-minutes."]}}